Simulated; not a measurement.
{"formula": "TiCrSb", "space_group": "Pnma", "property": "relaxed structure and formation energy", "method": {"name": "r²SCAN", "program": "dft", "known_error": "On magnetic metals in our tests, it missed measured formation enthalpies by 0.08 eV per atom and volumes by 2% on average. Its competing phases and elements may have used any of our builds. Put on one zero, their energies agreed within 0.13 meV per atom in nine of ten, but about one magnetic run in fifty ended in another state."}, "notes": ["The values with spin–orbit coupling rest on a further run, with no atom moved and the spins started along c. All the others leave it out.", "The hull is built from a list of measured and predicted phases of these elements, in the same method. Most of those were relaxed by a learned potential and then loosely by DFT, which in a few left the potential's cell as it was.", "In our tests the cohesive energies of 22 transition metals missed by 0.4 eV per atom on average, and a compound carries its elements' errors in proportion.", "The states at the Fermi level are averaged over about 0.1 eV.", "r²SCAN puts the magnetic metals Cr, Fe and Co too low in energy beside many of their compounds, so one that has been made can seem unstable, most of all where that element is among its competing phases. In our tests, the formation energies of CoSb, Co₂P, Zr₂Co, HfCo₂, FeGe, FeSi and Cr₃Si lay about 0.1 to 0.2 eV per atom above measured ones, but those of Pt's alloys with Cr or Fe (CrPt₃, FePt, FePt₃ and Fe₃Pt) lay about as far below.", "r²SCAN can give a metal moments that are too large, or that the real one lacks, and can choose the wrong order.", "r²SCAN's large moments on Cr made several metals' volumes over 5% too large in our tests."], "values": {"formation_energy_eV_per_atom": -0.263, "energy_above_hull_meV_per_atom": 115, "cohesive_energy_eV_per_atom": 3.83, "band_gap_eV": 0.0, "states_at_fermi_level_per_eV_per_atom": 0.28, "unenhanced_sommerfeld_coefficient_mJ_per_K2_per_mol_of_atoms": 0.66, "density_g_per_cm3": 6.71, "volume_Å3_per_atom": 18.29, "magnetic_order": "antiferromagnetic", "kind_of_order_is_decided_in_this_method": true, "net_moment_μB_per_formula_unit": 0.0, "formation_energy_with_spin_orbit_eV_per_atom": -0.261, "band_gap_with_spin_orbit_eV": 0.0, "states_at_fermi_level_with_spin_orbit_per_eV_per_atom": 0.28, "dimensions_of_bonding": 3, "is_polar": false, "nearest_neighbours_Å": {"Cr–Sb": 2.66, "Ti–Sb": 2.81}, "neighbours": {"Ti": "5 Sb (2 at 2.81, 1 at 2.88 and 2 at 2.89 Å) and 6 Cr at 3.11 to 3.41 Å", "Cr": "4 Sb (3 at 2.66 and 1 at 2.69 Å), 2 Cr at 2.85 Å and 6 Ti at 3.11 to 3.41 Å [distorted cuboctahedron]", "Sb": "4 Cr (3 at 2.66 and 1 at 2.69 Å) and 5 Ti (2 at 2.81, 1 at 2.88 and 2 at 2.89 Å)"}, "shortest_distances_of_other_pairs_Å": {"Ti–Ti": 3.51, "Sb–Sb": 3.89}, "lowest_mixture_of_other_formulas": [{"formula": "TiSb", "space_group": "P6_3/mmc", "share_of_atoms": 0.667, "formation_energy_eV_per_atom": -0.567, "structure_is_from": "the Materials Project"}, {"formula": "Cr", "share_of_atoms": 0.333}], "energy_above_that_mixture_meV_per_atom": 115}, "structure": {"cell": {"a": 6.694, "b": 4.008, "c": 8.18}, "sites": [["Ti", "4c", 0.0457, 0.25, 0.1861], ["Cr", "4c", 0.133, 0.25, 0.5591], ["Sb", "4c", 0.2404, 0.25, 0.8717]], "relaxed_in": "r²SCAN", "before_relaxation": {"source": "a guess, made by putting other elements into a known structure and scaling its cell", "space_group": "Pnma", "cell": {"a": 6.698, "b": 4.199, "c": 7.303}, "sites": [["Ti", "4c", 0.0039, 0.25, 0.2055], ["Cr", "4c", 0.1443, 0.25, 0.5623], ["Sb", "4c", 0.2704, 0.25, 0.8911]]}}, "notes_on_the_results": {"notes": ["DFT reaches this structure both by itself and after a learned potential has taken the relaxation's first steps. No distortion of lower symmetry was looked for, except any that an order of spins or orbitals brings, so the crystal may be unstable against one.", "The formation energy is relative to ω-Ti (lower in r²SCAN than its usual form), antiferromagnetic bcc Cr and rhombohedral Sb.", "Another structure of this formula, one built by analogy in space group P-62m, lies 11 meV per atom above the crystal.", "It has no gap, as the valence and conduction bands overlap, by at least 0.34 eV.", "With spin–orbit coupling it has no gap, as the valence and conduction bands overlap by at least 0.34 eV. Without it there is none, as they overlap by at least 0.34 eV. The two overlaps come from different k-points, so a change in them needn't all be the coupling's."]}, "run_times": {"relaxation_and_ground_state": ["The learned potential PET-OMat, first guess at the structure, which DFT may not use (12 atoms): 9 s on 4 vCPUs (AMD EPYC).", "r²SCAN single point, 2 runs (12 atoms, spin-polarised): 36 s (48 k-points) and 40 s (54 k-points) on 4 vCPUs (AMD EPYC).", "r²SCAN single point, 3 runs (12 atoms, spin-polarised, light settings): from 26 s (200 k-points) to 29 s (240 k-points) on 16 vCPUs (AMD EPYC), summing to 81 s.", "r²SCAN relaxation, 5 runs (spin-polarised): from 12 s (12 atoms, 72 k-points, 2 steps) to 2.5 min (24 atoms, 96 k-points, 8 steps) on 16 vCPUs (AMD EPYC), summing to 4.3 min.", "r²SCAN single point, 22 runs (spin-polarised): from 9 s (12 atoms, 240 k-points, light settings) to 68 s (24 atoms, 5×5×5 k-mesh, light settings) on 16 vCPUs, summing to 8.3 min.", "r²SCAN single point with band energies, 3 runs (12 atoms, 400 k-points, spin-polarised): from 32 s (bands at 14 k-points) to 58 s (bands at 198 k-points) on 16 vCPUs (AMD EPYC), summing to 2.1 min.", "r²SCAN single point with density of states (12 atoms, 108 k-points, 864-point k-mesh for the density of states, spin-polarised): 34 s on 16 vCPUs (AMD EPYC).", "r²SCAN+SOC single point with density of states (12 atoms, 108 k-points, 864-point k-mesh for the density of states): 1.9 min on 16 vCPUs (AMD EPYC).", "r²SCAN+SOC single point with band energies (12 atoms, 108 k-points, bands at 15 k-points): 45 s on 16 vCPUs (AMD EPYC).", "Together these used 5.2 vCPU-hours."]}}